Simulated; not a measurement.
{"formula": "Ca2Cu4GaSn3", "space_group": "P-4m2", "property": "Mössbauer parameters", "of": {"nucleus": "119Sn"}, "method": {"name": "r²SCAN", "program": "dft", "known_error": "In our tests its isomer shifts missed 27 measured ones by 0.12 mm/s on average, and its splittings were typically a quarter off, and too large for tin(II)."}, "notes": ["The parameters are for atoms at rest. Velocities are for the γ ray of 23.87 keV. The splitting has the sign of eQVzz, for the excited level's tabulated quadrupole moment Q of −132 mb (Stone, IAEA, INDC(NDS)-0833, 2021). A site's number counts its element's sites in the structure's order.", "The isomer shift is against CaSnO₃ or SnO₂, from the density at the nucleus by a straight line that is fitted to the measured shifts of 27 sites. How well it ranks similar crystals hasn't been tested.", "Spin–orbit coupling is left out, which can move the gradients at and beside Sn. In our tests it moved some heavy elements' by next to nothing, and Bi's in Bi₂Se₃ by over half."], "structure": {"cell": {"a": 4.313, "c": 10.758}, "sites": [["Ca", "2g", 0, 0.5, 0.2477], ["Cu", "1a", 0, 0, 0], ["Cu", "1b", 0.5, 0.5, 0], ["Cu", "2g", 0, 0.5, 0.6308], ["Ga", "1c", 0.5, 0.5, 0.5], ["Sn", "1d", 0, 0, 0.5], ["Sn", "2g", 0, 0.5, 0.8675]], "relaxed_in": "r²SCAN", "starting_structure": "a calculated one from the Alexandria database"}, "values": {"sites": {"Sn1": {"isomer_shift_mm_per_s": 1.83, "quadrupole_splitting_mm_per_s": 0.89, "Vzz_1e21_V_per_m2": -10.7, "asymmetry": 0, "Vzz_axis": "along c"}, "Sn2": {"isomer_shift_mm_per_s": 1.81, "quadrupole_splitting_mm_per_s": -0.07, "Vzz_1e21_V_per_m2": 0.77, "asymmetry": 0.43, "Vzz_axis": "along c (towards a neighbouring Cu)"}}, "mean_isomer_shift_mm_per_s": 1.82}, "ground_state": {"method": "r²SCAN", "program": "dft", "energy_above_hull_meV_per_atom": 39, "magnetic_order": "none"}, "notes_on_the_results": {"notes": ["By Löwdin's projections, Sn1's valence shell holds 1.39 s and 3.02 p electrons, of which the p orbital along the axis of Vzz holds 1.17 electrons, and the two across it 0.93 each on average; Sn2's valence shell holds 1.49 s and 3.39 p electrons, of which the p orbital along the axis of Vzz holds 1.10 electrons, and the two across it 1.15 each on average. These counts move charge from anions to cations, so they compare only between sites with like neighbours, and to about 0.03 electron. In our tests such counts followed large changes of a gradient, but not always those of about 10%. In a few test crystals an s electron was worth about +3.6 mm/s of shift, and a p electron −0.4."]}, "run_times": {"this_property": ["r²SCAN single point with electric field gradients, 2 runs (10 atoms): 31 s (1,960 k-points) and 37 s (968 k-points) on 16 vCPUs.", "r²SCAN single point (10 atoms, 432 k-points): 61 s on 4 vCPUs (Intel Xeon).", "Together these used 22 vCPU-minutes."]}}